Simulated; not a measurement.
{"formula": "ZrSnS3", "space_group": "Pnma", "property": "self-trapping of a carrier as a small polaron", "of": {"carrier": "electron"}, "method": {"name": "r²SCAN+rVV10 supercell at one k-point, searched from several distortions in PBEsol, with the carrier's self-interaction avoided by taking its energy from an orbital of the distorted, neutral cell and its forces from a run with a twentieth of it", "program": "VASP 6.6.1, with our DFT code for the permittivities", "known_error": "In 34 cases in oxides and halides, of which only three were free holes, it agreed with measurement on whether a carrier traps itself."}, "notes": ["A starting distortion around a single atom was calculated for Zr, and for no other element.", "Only a few of the crystal's bonds and sites were distorted, so a trap elsewhere isn't ruled out.", "The values leave out spin–orbit coupling.", "The remaining notes are on the crystal's structure and ground state.", "The gap in r²SCAN+rVV10 is typically 20 to 30% too narrow, by our tests."], "values": {"trapping_energy_eV": 0.0}, "structure": {"cell": {"a": 9.303, "b": 3.728, "c": 13.83}, "sites": [["Zr", "4c", 0.1622, 0.25, 0.0484], ["Sn", "4c", 0.0445, 0.25, 0.6715], ["S", "4c", 0.0113, 0.25, 0.8921], ["S", "4c", 0.1702, 0.25, 0.4928], ["S", "4c", 0.2719, 0.25, 0.2167]], "relaxed_in": "r²SCAN+rVV10", "starting_structure": "a measured one from the Crystallography Open Database"}, "ground_state": {"method": "r²SCAN+rVV10", "program": "our DFT code", "energy_above_hull_meV_per_atom": 0, "magnetic_order": "none"}, "notes_on_the_results": {"notes": ["The supercell has 60 atoms, and its images lie 10.0 Å apart. In that cell, at one mean-value k-point, away from Γ, VASP relaxed two starting distortions with PBEsol, in which none bound the electron, and then the likeliest of them with r²SCAN+rVV10. In r²SCAN+rVV10, at that k-point, the undistorted cell's lowest empty orbital is 77% on Zr, 12% on Sn and 11% on S, counting only what lies within spheres about the atoms, which would miss much of it if it is s-like.", "No self-trapped electron was found. From the likeliest starting structure it spread too far to count as localised in both functionals, even when the forces that it exerts on the atoms were artificially increased. So the trapping energy is given as 0. A large polaron, wider than the cell, isn't ruled out."]}, "run_times": {"this_property": ["Our DFT code, r²SCAN single point, 2 runs (20 atoms): 8 s (20 k-points) and 48 s (84 k-points) on 4 vCPUs.", "Our DFT code, r²SCAN single point with band energies (20 atoms, 20 k-points, bands at 93 k-points): 15 s on 16 vCPUs (AMD EPYC).", "Our DFT code, r²SCAN single point with band energies (20 atoms, 20 k-points, bands at 14 k-points): 28 s on 4 vCPUs (Intel Xeon).", "Our DFT code, r²SCAN DFPT Γ-point phonons, permittivity and Born charges with their ground state (20 atoms, 60 k-points, further k-points of its own for the field's response): 2.4 min on 16 vCPUs (AMD EPYC).", "pydefect, finite-size charge corrections: 3 s on 4 vCPUs (AMD EPYC)."]}}